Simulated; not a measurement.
{"fragment": "RhO(cod)", "formula": "RhC8H12O", "abbreviations": {"cod": "1,5-cyclooctadiene, C8H12"}, "face": "Rh(111)", "about": "Part of a network of reactions for the thermal atomic layer deposition of Rh on itself. The slab was cut from the crystal at rev-vdW-DF2's lattice (a = 3.811 Å), and is 6.6 Å thick, with its lowest 50% of atoms held. In rev-vdW-DF2's tests of this slab with Cl, CO and an adatom, a finer k-mesh than the energies' moved an energy of adsorption by up to 0.01 eV (0.6%), a wider cell (where the site was the same) by 0.04 eV (2.1%), and more held layers by 0.06 eV (3.0%), where the percentages are of those energies' mean size. The clean slab has no moment in rev-vdW-DF2, but r²SCAN+rVV10 has a magnetic state that is 3 meV an atom lower, which isn't used.", "method": "Plane-wave PAW DFT. rev-vdW-DF2 made the structures and vibrations, from starts that learned potentials proposed, and r²SCAN+rVV10, optB88-vdW and RPBE are single points on those structures. optB88-vdW is close kin to rev-vdW-DF2, so their agreement shows little, and RPBE has no dispersion, so it binds large fragments too weakly. A star marks what is adsorbed. Each fragment is alone in its cell on a clean face, where a film that grows is crowded and rough. Energies are electronic, with no zero-point energy unless they say so. The slab is Rh100, with its lowest 50 atoms held, in a cell of 1.57 nm² by 25 Å, with a dipole correction. Its k-mesh is 2×2 shifted for structures and 3×3 for energies, which are extrapolated from a Gaussian smearing of 0.2 eV. Each energy had a search for lower electronic states. rev-vdW-DF2's also tested for a magnet, and the other methods have spin only where it found one. Free molecules and solids were relaxed in rev-vdW-DF2 too, in cells and meshes of their own, and each method has one cutoff for them and the slab. Atoms count as bonded within 1.22 times the sum of their covalent radii plus 0.1 Å, and hollows of different stacking aren't told apart. Wavenumbers are with the slab held still, so by the reduced mass the stretch of a bond to one of its atoms is too low, by up to about half where that atom is much the lighter.", "search": "The learned potential PET-MAD relaxed 112 starts, which were made by docking it at random sites. It then tried 96 changes to the lowest. Another learned potential relaxed 144 more starts. DFT relaxed 4 of the proposed structures.", "known_errors": ["Against 9 binding energies of H, O and small molecules on Ru, Rh and Ir, derived from measurements, the mean absolute error was 0.33 eV (29% of the mean size) in rev-vdW-DF2, 0.49 (43%) in r²SCAN+rVV10, 0.33 (29%) in optB88-vdW and 0.29 (25%) in RPBE. In rev-vdW-DF2, all of them were too strong. RPBE's error is mostly that of NH₃ and two alkanes, which it binds too weakly or not at all. In rev-vdW-DF2, 7 differences between them of over 0.2 eV (0.61 on average) were 25% off, and 100% had the right sign. So rev-vdW-DF2 missed our pass mark (0.2 eV and 25%, with differences under 50% off and 85% right in sign). Trends between faces are barely tested. No measured case had a halogen, a precursor or a large ligand, or was on Mo or a compound.", "In all 26 whole reactions that were checked against tabulated enthalpies (of metal halides, carbonyls and RuO₄), all four methods put the way from the gaseous precursor to the film too far uphill, by a mean 1.6 to 1.9 eV a molecule (47% to 57% of the mean size). Their spread doesn't show this error, and how it's shared among the steps is unknown.", "A random 75 early fragments were searched again, about three times as hard and from another seed. In rev-vdW-DF2 that found a state over 0.1 eV lower (3% of a mean formation energy) in 6 of them, by at most 0.8 eV. The larger ones among them had had about 50 to 65 starts on PET-MAD, where later ones have 112."], "first_starts_that_became_something_else_on_PET-MAD": {"Rh(cod)* + O*": 5, "Rh(cyclo[CCH2CH2CHCHCH2CH2CH])* + H* + O*": 3, "RhO([CH]1[CH2][CH2][CH]2[CH][CH2][CH2][CH]12)*": 2, "RhO(cyclo[CCH2CH2CHCHCH2CH2CH])* + H*": 2, "others": 4}, "formation_energy_eV": {"reaction": "Rh(solid) + 8 CH4(g) + H2O(g) → RhO(cod)* + 11 H2(g)", "rev-vdW-DF2": 7.08, "r²SCAN+rVV10": 7.76, "optB88-vdW": 6.9, "RPBE": 9.85, "range": "2.95 eV, 37% of their mean size (0.86 eV without RPBE)", "signs": "agree"}, "in_rev-vdW-DF2": {"bonded": "Rh to 3 Rh; O to 2 Rh", "bonds_to_the_slab_Å": {"Rh1–Rh(s)": [2.64, 2.73, 2.89], "O22–Rh(s)": [1.99, 2.05]}, "own_bonds_Å": {"Rh1–C2": 2.16, "Rh1–C4": 2.21, "C2–C4": 1.4, "C4–C6": 1.52, "C6–C9": 1.54, "Rh1–C12": 2.16, "C9–C12": 1.51, "Rh1–C14": 2.18, "C12–C14": 1.41, "C14–C16": 1.51, "C2–C19": 1.51, "C16–C19": 1.54, "Rh1–O22": 2.02}, "bader_charge_e": -0.28, "bader_charges_e": {"Rh1": 0.46, "C2": -0.09, "C4": -0.1, "C6": 0.05, "C9": 0.05, "C12": -0.06, "C14": -0.09, "C16": 0.06, "C19": 0.05, "O22": -0.81}, "work_function_eV": {"clean": 5.42, "with_it": 4.47}, "d_band_centre_of_the_bonded_atoms_when_clean_eV": -1.77, "largest_move_of_a_slab_atom_Å": 0.1, "wavenumbers_cm-1": "37 44 54 83 102 107 170 179 234 262 303 315 327 351 404 429 449 467 483 527 661 675 755 762 812 824 829 853 876 937 958 966 975 991 1054 1069 1138 1156 1166 1200 1210 1225 1281 1287 1316 1321 1339 1363 1402 1419 1433 1463 1467 1476 2814 2879 2901 2915 2949 2957 2963 2982 2994 3000 3007 3038", "poses_and_their_eV_above_it_on_the_structures_mesh": [["Rh to 3 Rh; O to 2 Rh", 0.0], ["Rh to 3 Rh; O to 3 Rh", 0.02], ["Rh to 3 Rh; O to 3 Rh", 0.15]], "structure_Å": "Rh1 0.00 0.00 2.26; C2 1.64 0.76 3.44; H3 2.06 1.62 2.89; C4 2.02 -0.51 2.99; H5 2.73 -0.52 2.14; C6 2.03 -1.80 3.80; H7 2.86 -2.42 3.45; H8 2.23 -1.57 4.86; C9 0.71 -2.59 3.66; H10 0.78 -3.22 2.75; H11 0.57 -3.28 4.51; C12 -0.50 -1.71 3.49; H13 -1.35 -2.18 2.98; C14 -0.77 -0.53 4.22; H15 -1.80 -0.16 4.19; C16 0.10 0.03 5.33; H17 -0.54 0.49 6.09; H18 0.64 -0.79 5.84; C19 1.09 1.09 4.80; H20 0.57 2.06 4.73; H21 1.92 1.24 5.52; O22 -1.89 0.02 1.57; Rh(s) -1.19 1.11 0.06; Rh(s) 0.23 -1.33 -0.01; Rh(s) 1.51 1.06 0.03; Rh(s) -2.49 -1.27 0.09"}, "run_times": ["a search for a fragment's poses with the learned potential PET-MAD (122 atoms): 718 s on 16 vCPUs (AMD EPYC).", "relaxations with a learned potential, and not DFT (122 atoms): 33 s on one shared H100.", "rev-vdW-DF2 relaxation of a slab, 5 runs (100 to 122 atoms): 59 to 751 s each on 16 vCPUs (AMD EPYC, Intel Xeon).", "rev-vdW-DF2 single point on a slab, with a search for lower electronic states, 4 runs (100 to 122 atoms): 37 to 1,835 s each on 16 vCPUs (AMD EPYC, Intel Xeon).", "r²SCAN+rVV10 single point on a slab, with a search for lower electronic states, 2 runs (100 to 122 atoms): 352 to 382 s each on 16 vCPUs (AMD EPYC).", "optB88-vdW single point on a slab, with a search for lower electronic states, 2 runs (100 to 122 atoms): 75 to 122 s each on 16 vCPUs (AMD EPYC).", "RPBE single point on a slab, with a search for lower electronic states, 2 runs (100 to 122 atoms): 57 to 92 s each on 16 vCPUs (AMD EPYC).", "rev-vdW-DF2 force constants of an adsorbate by finite differences in the DFT code, 4 runs (122 atoms): 1,072 to 1,585 s each on 16 vCPUs (AMD EPYC)."]}